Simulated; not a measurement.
{"formula": "SmAsO4", "space_group": "I4_1/a", "property": "infrared spectrum", "method": {"name": "r²SCAN, from the harmonic vibrations at Γ and the Born charges", "program": "our DFT code", "known_error": "In our tests of r²SCAN on 200 measured infrared and Raman lines of 41 crystals, half of the frequencies were within 1.6% and nine in ten within 7%, soft ones worst, but no intensity was compared with a measurement; none of those tests used our PAW files with 4f in the core."}, "notes": ["By symmetry, the optical modes are 3Ag + 5Bg + 5Eg, seen in Raman spectra alone; 4Au + 4Eu, seen in infrared spectra alone; and 3Bu, seen in neither.", "Only a few kinds of bond are examined in naming a mode's motion, so it may also stretch others.", "The lines are at their harmonic, transverse frequencies. Stability away from Γ wasn't calculated. Intensities are areas, averaged over directions and for a mole of the formula as it's written. A relative one has the largest as 100, and is null where symmetry forbids the line. Brackets give the direction of the field that is absorbed. Only the main shares of the kinetic energy are given.", "The remaining notes are on the crystal's structure and ground state.", "Sm is calculated as trivalent, with its 4f electrons held in the core, so their moment and levels are left out. Its PAW file is pslibrary's, regenerated with an added f projector that was set by agreement with VASP.", "Sm's empty 4f level may really lie below the conduction band, and narrow the gap.", "The gap in r²SCAN is usually too narrow, unless a real 4f level lies inside it."], "values": {"infrared_active_lines": 8, "strongest_line_cm-1": 783, "its_intensity_km_per_mol": 1646, "total_intensity_km_per_mol": 4213, "highest_polar_longitudinal_frequency_cm-1": 891, "lines": [{"frequency_cm-1": 122, "symmetry": "Eg", "relative_intensity": null, "raman_active": true, "kinetic_energy": "Sm 88%"}, {"frequency_cm-1": 138, "symmetry": "Bg", "relative_intensity": null, "raman_active": true, "kinetic_energy": "Sm 59%, As 33%"}, {"frequency_cm-1": 159, "symmetry": "Eu (⊥ c)", "relative_intensity": 28, "raman_active": false, "kinetic_energy": "O 64%, Sm 29%"}, {"frequency_cm-1": 180, "symmetry": "Au (∥ c)", "relative_intensity": 9, "raman_active": false, "kinetic_energy": "Sm 47%, As 36%, O 17%"}, {"frequency_cm-1": 191, "symmetry": "Eg", "relative_intensity": null, "raman_active": true, "kinetic_energy": "O 50%, As 41%", "motion": "shifts AsO₄ groups"}, {"frequency_cm-1": 215, "symmetry": "Bg", "relative_intensity": null, "raman_active": true, "kinetic_energy": "Sm 40%, As 38%, O 23%", "motion": "shifts AsO₄ groups"}, {"frequency_cm-1": 244, "symmetry": "Ag", "relative_intensity": null, "raman_active": true, "kinetic_energy": "O 100%", "motion": "turns AsO₄ groups"}, {"frequency_cm-1": 247, "symmetry": "Eu (⊥ c)", "relative_intensity": 7, "raman_active": false, "kinetic_energy": "O 58%, As 23%, Sm 19%", "motion": "stretches Sm–O"}, {"frequency_cm-1": 299, "symmetry": "Bu", "relative_intensity": null, "raman_active": false, "kinetic_energy": "O 100%", "motion": "turns AsO₄ groups"}, {"frequency_cm-1": 310, "symmetry": "Au (∥ c)", "relative_intensity": 18, "raman_active": false, "kinetic_energy": "O 82%, As 17%", "motion": "bends AsO₄ groups"}, {"frequency_cm-1": 310, "symmetry": "Eg", "relative_intensity": null, "raman_active": true, "kinetic_energy": "O 74%, As 23%", "motion": "turns AsO₄ groups"}, {"frequency_cm-1": 359, "symmetry": "Ag", "relative_intensity": null, "raman_active": true, "kinetic_energy": "O 100%", "motion": "bends AsO₄ groups"}, {"frequency_cm-1": 387, "symmetry": "Bg", "relative_intensity": null, "raman_active": true, "kinetic_energy": "O 98%", "motion": "bends AsO₄ groups"}, {"frequency_cm-1": 394, "symmetry": "Eu (⊥ c)", "relative_intensity": 43, "raman_active": false, "kinetic_energy": "O 76%, As 24%", "motion": "bends AsO₄ groups"}, {"frequency_cm-1": 446, "symmetry": "Eg", "relative_intensity": null, "raman_active": true, "kinetic_energy": "O 88%", "motion": "bends AsO₄ groups"}, {"frequency_cm-1": 477, "symmetry": "Bg", "relative_intensity": null, "raman_active": true, "kinetic_energy": "O 90%", "motion": "bends AsO₄ groups"}, {"frequency_cm-1": 479, "symmetry": "Au (∥ c)", "relative_intensity": 17, "raman_active": false, "kinetic_energy": "O 93%", "motion": "bends AsO₄ groups"}, {"frequency_cm-1": 492, "symmetry": "Bu", "relative_intensity": null, "raman_active": false, "kinetic_energy": "O 100%", "motion": "bends AsO₄ groups"}, {"frequency_cm-1": 768, "symmetry": "Au (∥ c)", "relative_intensity": 34, "raman_active": false, "kinetic_energy": "O 86%", "motion": "stretches As–O antisymmetrically"}, {"frequency_cm-1": 783, "symmetry": "Eu (⊥ c)", "relative_intensity": 100, "raman_active": false, "kinetic_energy": "O 80%, As 20%", "motion": "stretches As–O antisymmetrically"}, {"frequency_cm-1": 788, "symmetry": "Bg", "relative_intensity": null, "raman_active": true, "kinetic_energy": "O 81%, As 19%", "motion": "stretches As–O antisymmetrically"}, {"frequency_cm-1": 795, "symmetry": "Eg", "relative_intensity": null, "raman_active": true, "kinetic_energy": "O 83%, As 17%", "motion": "stretches As–O antisymmetrically"}, {"frequency_cm-1": 824, "symmetry": "Bu", "relative_intensity": null, "raman_active": false, "kinetic_energy": "O 100%", "motion": "stretches As–O symmetrically"}, {"frequency_cm-1": 832, "symmetry": "Ag", "relative_intensity": null, "raman_active": true, "kinetic_energy": "O 100%", "motion": "stretches As–O symmetrically"}]}, "structure": {"origin_choice": 2, "cell": {"a": 5.071, "c": 11.456}, "sites": [["Sm", "4a", 0, 0.25, 0.125], ["As", "4b", 0, 0.25, 0.625], ["O", "16f", 0.1395, 0.0023, 0.703]], "relaxed_in": "r²SCAN", "starting_structure": "a calculated one from the Materials Project"}, "ground_state": {"method": "r²SCAN", "program": "our DFT code", "energy_above_hull_meV_per_atom": 0, "magnetic_order_without_4f_moments": "none"}, "notes_on_the_results": {"notes": ["The Born charges, as means over directions and each element's atoms, are 4.14 for Sm, 3.95 for As and −2.02 for O. A line's dipole needn't follow from the mean Born charges, since their principal values run from −2.83 to −1.33 for O."]}, "run_times": {"this_property": ["Our DFT code, r²SCAN DFPT Γ-point phonons, permittivity and Born charges with their ground state (12 atoms, 75 k-points, 144-point k-mesh for the field's response in a reduced basis, 384-point k-mesh for the sum of the electric susceptibility): 4.4 min on 16 vCPUs (Intel Xeon)."]}}